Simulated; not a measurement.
{"formula": "Ti3RhC", "space_group": "Imma", "property": "relaxed structure and formation energy", "method": {"name": "r²SCAN", "program": "dft", "known_error": "On alloys and other crystals with few anions or none in our tests, it missed measured formation enthalpies by 0.05 eV per atom and volumes by 1.5% on average. Its competing phases and elements may have used any of our builds. Put on one zero, their energies agreed within 0.13 meV per atom in nine of ten, but about one magnetic run in fifty ended in another state."}, "notes": ["A learned potential took the relaxation's first steps, and DFT finished it. No distortion of lower symmetry was looked for, except any that an order of spins or orbitals brings, so the crystal may be unstable against one.", "The hull is built from a list of measured and predicted phases of these elements, in the same method. Most of those were relaxed by a learned potential and then loosely by DFT, which in a few left the potential's cell as it was.", "In our tests the cohesive energies of 22 transition metals missed by 0.4 eV per atom on average, and a compound carries its elements' errors in proportion.", "The states at the Fermi level are averaged over about 0.1 eV.", "A label such as Ti1 counts that element's sites, in the structure's order.", "The formation energy is relative to ω-Ti (lower in r²SCAN than its usual form), fcc Rh and graphite.", "Our list of phases has no other structure of this formula, so none was compared."], "structure": {"cell": {"a": 5.863, "b": 8.181, "c": 5.85}, "sites": [["Ti", "4e", 0, 0.25, 0.0909], ["Ti", "8g", 0.25, 0.5493, 0.25], ["Rh", "4e", 0, 0.25, 0.5077], ["C", "4a", 0, 0, 0]], "relaxed_in": "r²SCAN", "before_relaxation": {"source": "a calculated one from the Open Quantum Materials Database", "space_group": "Imma", "cell": {"a": 5.869, "b": 8.184, "c": 5.875}, "sites": [["Ti", "4e", 0, 0.25, 0.0916], ["Ti", "8g", 0.25, 0.5501, 0.25], ["Rh", "4e", 0, 0.25, 0.5053], ["C", "4a", 0, 0, 0]]}}, "values": {"formation_energy_eV_per_atom": -0.751, "energy_above_hull_meV_per_atom": 68, "cohesive_energy_eV_per_atom": 6.17, "band_gap_eV": 0.0, "states_at_fermi_level_per_eV_per_atom": 0.67, "unenhanced_sommerfeld_coefficient_mJ_per_K2_per_mol_of_atoms": 1.58, "density_g_per_cm3": 6.12, "volume_Å3_per_atom": 14.03, "magnetic_order": "none", "dimensions_of_bonding": 3, "is_polar": false, "nearest_neighbours_Å": {"Ti–C": 2.11, "Ti–Rh": 2.44}, "neighbours": {"Ti1": "2 C at 2.11 Å (151° apart), 3 Rh (1 at 2.44 and 2 at 2.99 Å) and 10 Ti (4 at 2.97, 4 at 3.00 and 2 at 3.47 Å) [1 more Rh at 3.41 Å]", "Ti2": "2 C at 2.11 Å (158° apart), 4 Rh (2 at 2.62 and 2 at 3.23 Å) and 9 Ti at 2.93 to 3.28 Å", "Rh": "11 Ti (5 at 2.44 to 2.62 and 6 at 2.99 to 3.23 Å)", "C": "6 Ti at 2.11 Å [CTi₆ octahedron]"}, "lowest_mixture_of_other_formulas": [{"formula": "Ti2Rh", "space_group": "I4/mmm", "share_of_atoms": 0.48, "formation_energy_eV_per_atom": -0.667, "structure_is_from": "the Materials Project"}, {"formula": "Ti6C5", "space_group": "C2/m", "share_of_atoms": 0.44, "formation_energy_eV_per_atom": -0.984, "structure_is_from": "Alexandria"}, {"formula": "TiRh", "space_group": "Cmcm", "share_of_atoms": 0.08, "formation_energy_eV_per_atom": -0.814, "structure_is_by_analogy": true}], "energy_above_that_mixture_meV_per_atom": 68}, "notes_on_the_results": {"notes": ["No lower state came from starting with parallel or opposed spins."]}, "run_times": {"relaxation_and_ground_state": ["The learned potential PET-MAD, first guess at the structure, which DFT may not use (10 atoms): 9 s on 4 vCPUs (AMD EPYC).", "r²SCAN single point, 7 runs (10 atoms): from 10 s (6×6×6 k-mesh, light settings) to 34 s (600 k-points) on 4 vCPUs (Intel Xeon), summing to 2.6 min.", "r²SCAN single point, 4 runs (spin-polarised, light settings): from 8 s to 17 s (both of those: 10 atoms, 6×6×6 k-mesh) on 16 vCPUs, summing to 55 s.", "r²SCAN relaxation (10 atoms, 300 k-points, 6 steps): 15 s on 16 vCPUs (AMD EPYC).", "r²SCAN single point with band energies (10 atoms, 300 k-points, bands at 244 k-points): 9 s on 16 vCPUs (Intel Xeon).", "Together these used 32 vCPU-minutes."]}}